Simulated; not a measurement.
{"formula": "Cs5P5Se12", "space_group": "P-4", "property": "the gap and the moments in a hybrid functional", "method": {"name": "a hybrid functional, starting from the crystal as relaxed in r²SCAN+rVV10", "program": "dft", "settings": {"hybrid": "B3LYP"}, "run_in": "B3LYP", "as_run": ["The DFT code calculated the crystal as relaxed in r²SCAN+rVV10, with no atom moved, in B3LYP, which has 20% exact exchange at every range, with parameters fitted to molecules."], "in_general": "Bands and any moments are made self-consistent in the hybrid from the ground state's magnetic order, with atoms held and without spin–orbit coupling. The less a crystal screens, the more exact exchange it needs. In our tests against 125 nonmagnetic solids' measured gaps, HSE06 was mostly nearer where PBE0 gave under 5 eV, which averaged 0.5 too wide. PBE0 was nearer above. Beyond 6.5 eV both fell short. The DFT code gives the levels and the moments, and our own scripts find the band edges among them."}, "notes": ["The DFT code calculated the crystal as relaxed in r²SCAN+rVV10, with no atom moved, in B3LYP, which has 20% exact exchange at every range, with parameters fitted to molecules."], "structure": {"cell": {"a": 13.877, "c": 7.524}, "sites": [["Cs", "2e", 0, 0, 0.2478], ["Cs", "4h", 0.0334, 0.3239, 0.2541], ["Cs", "4h", 0.3141, 0.3455, 0.7299], ["P", "2g", 0, 0.5, 0.7555], ["P", "4h", 0.1132, 0.7444, 0.7469], ["P", "4h", 0.2016, 0.6066, 0.7328], ["Se", "4h", 0.0352, 0.314, 0.7487], ["Se", "4h", 0.1301, 0.5209, 0.9577], ["Se", "4h", 0.1487, 0.8231, 0.5071], ["Se", "4h", 0.151, 0.816, 0.9925], ["Se", "4h", 0.1629, 0.5335, 0.4888], ["Se", "4h", 0.3508, 0.6292, 0.782]], "relaxed_in": "r²SCAN+rVV10", "starting_structure": "a measured one from the Crystallography Open Database"}, "values": {"band_gap_by_B3LYP_in_eV": 2.6}, "notes_on_the_results": {"notes": ["Band gap (B3LYP): 2.60 eV, indirect, from Γ to M. The least direct gap is 2.77 eV, at Γ. r²SCAN+rVV10's own gap is 1.72 eV, and its least direct gap is 1.86 eV."]}, "run_times": {"this_calculation": ["B3LYP single point with band energies (44 atoms, 4 k-points, bands at 4 k-points): 3.8 min on 32 vCPUs (Intel Xeon)."]}}